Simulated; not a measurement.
{"material": "amorphous SiO₂/largely crystalline HfO₂ with an oxide layer of 75% Lu and 25% Be", "family": "dipole layers between amorphous silica and largely crystalline hafnia", "design": {"dopant": "Lu", "codopant": "Be", "share": 25}, "added_cations_1e14_per_cm2": {"Be": 1.81, "Lu": 5.44}, "method": "Learned potentials made this structure. NEP89 quenched the two films, and PET-MAD relaxed them, and then, with every mass set to 25 u, melted the middle of the stack at 5000 K, held it at 3200 K for 4.5 ps, cooled it to 1400 K in 9 ps and then to 100 K, and relaxed it. r²SCAN at 500 eV (PAW, Γ point, dipole correction) then relaxed it for up to 12 steps, towards 0.12 eV/Å. Atoms tagged 0 stayed where the potentials put them, and those tagged 2 moved as one body. The undoped stacks' and crystalline oxides' values were calculated beforehand in the DFT code, with the same PAW files. A threshold shift is the vacuum step of a blank, which is the same stack with a layer of HfO₂, less this stack's.", "check_against_measurements": "This method missed its check: for six elements, differences between mean shifts were 0.32 V off, where 0.25 was allowed and predicting no change gives 0.44. That supports a large change's direction, and not its size. The other quantities are unchecked. No measured shift was compared for Be. No measured shift was compared for Lu.", "limits": "There is no silicon channel, gate metal or fixed charge, and the layer was put at the interface by hand. The potentials have no explicit long-range electrostatics. PET-MAD's energies favour large dipoles more than r²SCAN's do, so it probably exaggerates differences between layers. The slab's free faces can set its gap. The melt's height is fixed by an assumed volume for each oxide, which the added thickness mostly repeats.", "note": "This is one small glass. Its step scatters from glass to glass by 0.6 to 1.2 V, depending on the layer, so only the mean of many is a prediction. A state's shares are as the DFT code divides it among the atoms, and another division would give other shares.", "zero_of_the_shifts": "The blank only adds HfO₂ to HfO₂, which should shift nothing, yet its vacuum step lies 0.26 ± 0.05 V from that of the stack with no layer, for an unknown cause. So the zero of these shifts is unsure by about that much, and those from the blank were mostly more negative than the measured ones. This layer's mean shift is negative from the blank and positive from the stack with no layer, so the calculation doesn't show which way it moves a threshold.", "threshold_shift_of_all_cells_V": {"mean": -0.246, "standard_error": 0.077, "cells": 128, "mean_from_the_stack_with_no_layer": 0.019}, "r2SCAN": {"vacuum_step_hafnia_less_silica_eV": -2.225, "slab_gap_eV": 3.504, "highest_filled_state_shares": {"O": 0.91, "Si": 0.03, "Hf": 0.0, "Lu": 0.05, "Be": 0.01}, "lowest_empty_state_shares": {"O": 0.42, "Si": 0.0, "Hf": 0.58, "Lu": 0.0, "Be": 0.0}, "threshold_shift_V": 0.565, "largest_force_left_eV_per_angstrom": 0.08, "dopants": {"Be": {"effective_coordination_number": 2.98, "oxygen_bond_angstrom": 1.537, "share_of_its_oxygens_on_Si": 0.2, "share_of_its_oxygens_on_Hf": 0.2}, "Lu": {"effective_coordination_number": 5.18, "oxygen_bond_angstrom": 2.209, "share_of_its_oxygens_on_Si": 0.5, "share_of_its_oxygens_on_Hf": 0.62}}, "Si_O_Si_bridges": 41, "oxygens_on_one_Si": 14, "O_O_bonds": 0}, "structure_from_the_learned_potentials": {"cell_angstrom": [10.5, 10.5, 29.0], "elements": "O O O O O O Si O O O O Si O Si O O O O O O Si Si O O O Si O O Si Si O O Si O O O Si Si O O O Si O Si O Si O O O O O Si Si Si O O Si Si O Si O Si O Si O O O Si O O O Si O Hf Hf O O Hf O Hf Hf O O Hf O O Hf O O O O O Hf Hf Hf O O O O O O Hf O Hf O O O Hf O Hf O Hf Hf Hf O O Hf O O O O O O Hf O O O O O O O O Hf O O O Hf Hf O O Hf Hf O O O O O O O O Lu Be Lu Lu O O O Lu Lu O Lu Be O", "tags": "0111001010010010101010111001010000101100101101000110011100100100110111011222112211222222211111112221222212221112211111212111122211211221212221111111111111111111111", "positions_angstrom": [[5.513, 0.102, 5.671], [9.75, 0.583, 9.929], [10.452, 6.456, 12.299], [6.039, 7.075, 10.577], [1.048, 9.253, 6.434], [4.401, 6.578, 8.559], [4.328, 3.473, 9.784], [0.268, 1.223, 5.629], [10.29, 4.707, 15.074], [9.171, 1.807, 7.616], [7.974, 6.078, 5.501], [2.956, 10.446, 16.911], [6.774, 4.021, 6.48], [9.333, 6.546, 8.243], [6.464, 1.69, 12.572], [2.059, 8.61, 8.748], [9.768, 0.12, 12.494], [5.366, 3.629, 8.561], [9.253, 6.393, 9.847], [2.837, 3.448, 9.121], [5.038, 7.747, 9.516], [8.251, 4.642, 6.28], [6.77, 4.717, 11.786], [9.786, 8.643, 10.815], [4.096, 4.484, 11.068], [6.03, 10.327, 8.685], [4.247, 4.987, 6.517], [6.332, 0.169, 10.248], [10.263, 1.562, 8.768], [2.382, 8.741, 10.327], [8.074, 7.434, 7.688], [4.642, 2.486, 6.262], [9.298, 1.867, 5.996], [9.106, 3.44, 5.558], [4.001, 3.085, 13.393], [2.879, 0.58, 6.17], [5.501, 1.034, 11.385], [1.457, 6.046, 11.705], [4.71, 0.629, 8.144], [7.489, 8.835, 5.574], [4.418, 0.267, 12.301], [4.408, 0.924, 6.554], [2.051, 7.441, 11.232], [3.141, 3.863, 12.291], [7.22, 0.104, 7.631], [3.838, 5.598, 16.039], [5.75, 8.758, 8.448], [9.016, 5.047, 7.669], [2.831, 7.26, 6.614], [1.989, 2.956, 11.539], [1.501, 9.967, 10.932], [1.318, 0.357, 6.55], [1.547, 7.996, 7.34], [1.542, 3.585, 10.091], [2.326, 5.221, 12.792], [1.211, 5.148, 10.382], [7.268, 7.373, 6.255], [4.265, 6.544, 6.937], [5.784, 6.557, 13.268], [5.257, 3.793, 6.949], [1.049, 0.831, 8.087], [6.589, 6.281, 11.89], [5.643, 7.14, 6.295], [7.098, 10.354, 6.019], [4.72, 2.118, 10.516], [4.003, 8.717, 10.331], [0.276, 7.023, 7.623], [10.36, 10.146, 11.113], [8.071, 7.069, 12.211], [0.232, 2.948, 9.443], [8.124, 0.929, 5.357], [9.37, 7.175, 11.239], [5.939, 2.225, 15.29], [0.442, 1.926, 23.212], [0.443, 7.181, 23.21], [5.695, 3.08, 23.634], [6.107, 1.88, 19.008], [7.518, 5.339, 19.406], [9.196, 8.331, 23.635], [9.193, 9.766, 22.106], [0.556, 0.185, 19.209], [3.766, 6.07, 17.628], [2.188, 8.329, 23.636], [7.442, 7.183, 23.215], [7.442, 0.677, 21.626], [3.942, 0.677, 21.623], [2.193, 4.516, 22.113], [5.693, 8.331, 23.643], [9.193, 5.889, 23.584], [5.733, 4.636, 20.078], [0.614, 3.257, 17.116], [2.548, 7.128, 19.651], [4.824, 0.931, 14.15], [3.841, 8.616, 19.334], [6.054, 3.056, 17.162], [8.993, 9.814, 20.054], [7.446, 3.403, 21.819], [3.943, 5.928, 21.628], [0.446, 5.92, 21.631], [10.496, 7.633, 15.824], [0.444, 3.394, 21.821], [3.942, 7.179, 23.215], [5.69, 0.639, 23.58], [2.192, 9.764, 22.105], [1.899, 1.91, 19.442], [0.442, 8.644, 21.812], [2.195, 5.887, 23.585], [5.694, 4.52, 22.109], [5.624, 7.194, 19.347], [7.964, 0.977, 18.904], [9.16, 10.222, 15.312], [5.692, 9.768, 22.111], [9.196, 4.518, 22.112], [7.186, 8.518, 19.566], [7.128, 4.632, 17.675], [7.788, 7.661, 15.642], [3.978, 1.802, 19.499], [5.539, 9.698, 20.036], [2.191, 3.076, 23.641], [4.005, 0.624, 17.965], [3.943, 3.402, 21.824], [4.177, 3.464, 18.41], [2.188, 4.475, 20.031], [3.925, 5.352, 19.43], [9.322, 4.576, 19.947], [9.192, 0.636, 23.579], [3.944, 8.651, 21.826], [0.442, 0.67, 21.627], [7.941, 2.066, 17.232], [5.02, 4.55, 15.773], [7.442, 5.93, 21.631], [9.779, 1.922, 19.393], [9.107, 8.861, 16.661], [9.193, 3.079, 23.638], [5.691, 5.889, 23.583], [6.173, 9.977, 14.344], [7.443, 1.933, 23.208], [0.277, 6.888, 19.646], [7.442, 8.651, 21.824], [2.191, 0.634, 23.577], [3.942, 1.929, 23.209], [0.572, 3.515, 19.08], [2.25, 5.197, 15.886], [0.636, 5.686, 18.223], [3.426, 0.202, 15.399], [1.434, 0.374, 17.231], [7.342, 9.543, 17.94], [9.048, 2.341, 14.531], [8.616, 7.077, 19.244], [9.567, 0.087, 17.788], [6.084, 4.01, 13.709], [9.062, 3.848, 14.667], [9.212, 6.447, 14.44], [9.9, 1.58, 16.306], [0.407, 8.47, 18.47], [3.97, 7.072, 15.382], [3.169, 8.864, 17.412], [1.745, 7.192, 16.942], [8.162, 0.655, 13.67], [7.892, 4.796, 14.445], [5.828, 7.939, 14.817], [0.927, 4.39, 16.034], [2.346, 9.824, 19.993]]}, "structure_after_r2SCAN": {"cell_angstrom": [10.5, 10.5, 29.0], "elements": "O O O O O O Si O O O O Si O Si O O O O O O Si Si O O O Si O O Si Si O O Si O O O Si Si O O O Si O Si O Si O O O O O Si Si Si O O Si Si O Si O Si O Si O O O Si O O O Si O Hf Hf O O Hf O Hf Hf O O Hf O O Hf O O O O O Hf Hf Hf O O O O O O Hf O Hf O O O Hf O Hf O Hf Hf Hf O O Hf O O O O O O Hf O O O O O O O O Hf O O O Hf Hf O O Hf Hf O O O O O O O O Lu Be Lu Lu O O O Lu Lu O Lu Be O", "tags": "0111001010010010101010111001010000101100101101000110011100100100110111011222112211222222211111112221222212221112211111212111122211211221212221111111111111111111111", "positions_angstrom": [[5.513, 0.102, 5.671], [9.751, 0.555, 9.904], [10.48, 6.451, 12.283], [6.086, 7.102, 10.541], [1.048, 9.253, 6.434], [4.401, 6.578, 8.559], [4.329, 3.464, 9.772], [0.268, 1.223, 5.629], [10.411, 4.739, 14.975], [9.171, 1.807, 7.616], [7.974, 6.078, 5.501], [3.081, 10.506, 16.848], [6.774, 4.021, 6.48], [9.333, 6.546, 8.243], [6.499, 1.758, 12.505], [2.059, 8.61, 8.748], [9.832, 0.124, 12.46], [5.366, 3.629, 8.561], [9.254, 6.386, 9.845], [2.837, 3.448, 9.121], [5.046, 7.747, 9.503], [8.251, 4.642, 6.28], [6.876, 4.748, 11.69], [9.865, 8.635, 10.792], [4.144, 4.474, 11.066], [6.03, 10.327, 8.685], [4.247, 4.987, 6.517], [6.366, 0.174, 10.237], [10.263, 1.562, 8.768], [2.405, 8.75, 10.317], [8.074, 7.434, 7.688], [4.642, 2.486, 6.262], [9.298, 1.867, 5.996], [9.106, 3.44, 5.558], [4.05, 3.102, 13.382], [2.879, 0.58, 6.17], [5.534, 1.053, 11.347], [1.491, 6.053, 11.689], [4.71, 0.629, 8.144], [7.489, 8.835, 5.574], [4.486, 0.273, 12.289], [4.408, 0.924, 6.554], [2.062, 7.46, 11.235], [3.175, 3.872, 12.284], [7.22, 0.104, 7.631], [3.955, 5.657, 15.934], [5.75, 8.758, 8.448], [9.016, 5.047, 7.669], [2.831, 7.26, 6.614], [2.009, 2.974, 11.549], [1.552, 9.999, 10.918], [1.318, 0.357, 6.55], [1.547, 7.996, 7.34], [1.546, 3.584, 10.094], [2.373, 5.24, 12.775], [1.231, 5.154, 10.374], [7.268, 7.373, 6.255], [4.265, 6.544, 6.937], [5.852, 6.536, 13.212], [5.257, 3.793, 6.949], [1.049, 0.831, 8.087], [6.659, 6.303, 11.825], [5.643, 7.14, 6.295], [7.098, 10.354, 6.019], [4.698, 2.095, 10.487], [4.024, 8.71, 10.337], [0.276, 7.023, 7.623], [10.412, 10.148, 11.078], [8.113, 7.123, 12.189], [0.232, 2.935, 9.47], [8.124, 0.929, 5.357], [9.414, 7.184, 11.217], [6.066, 2.283, 15.209], [0.584, 2.038, 23.103], [0.584, 7.293, 23.101], [5.837, 3.192, 23.524], [6.244, 1.97, 18.871], [7.665, 5.448, 19.29], [9.338, 8.443, 23.526], [9.335, 9.878, 21.997], [0.683, 0.267, 19.094], [3.9, 6.143, 17.514], [2.329, 8.441, 23.527], [7.584, 7.295, 23.106], [7.584, 0.789, 21.516], [4.084, 0.789, 21.514], [2.334, 4.627, 22.004], [5.835, 8.442, 23.534], [9.335, 6.001, 23.475], [5.881, 4.745, 19.972], [0.773, 3.314, 17.01], [2.702, 7.225, 19.547], [4.92, 0.996, 14.096], [3.98, 8.725, 19.221], [6.208, 3.158, 17.043], [9.128, 9.912, 19.948], [7.588, 3.515, 21.71], [4.084, 6.04, 21.519], [0.587, 6.032, 21.522], [10.592, 7.7, 15.692], [0.586, 3.506, 21.712], [4.084, 7.291, 23.106], [5.831, 0.751, 23.471], [2.333, 9.876, 21.996], [2.051, 2.005, 19.335], [0.584, 8.756, 21.703], [2.337, 5.999, 23.476], [5.836, 4.632, 22.0], [5.752, 7.313, 19.224], [8.104, 1.072, 18.757], [9.266, 10.279, 15.217], [5.834, 9.88, 22.002], [9.338, 4.63, 22.003], [7.328, 8.62, 19.462], [7.278, 4.736, 17.571], [7.877, 7.717, 15.562], [4.127, 1.899, 19.402], [5.689, 9.805, 19.943], [2.332, 3.188, 23.532], [4.126, 0.624, 17.942], [4.085, 3.514, 21.715], [4.322, 3.549, 18.303], [2.325, 4.583, 19.925], [4.068, 5.449, 19.313], [9.467, 4.683, 19.84], [9.333, 0.748, 23.47], [4.085, 8.763, 21.717], [0.584, 0.782, 21.518], [8.096, 2.168, 17.107], [5.164, 4.64, 15.676], [7.583, 6.041, 21.522], [9.928, 2.013, 19.261], [9.217, 8.922, 16.556], [9.335, 3.19, 23.529], [5.832, 6.0, 23.474], [6.289, 10.04, 14.279], [7.585, 2.045, 23.099], [0.449, 6.97, 19.511], [7.584, 8.763, 21.715], [2.333, 0.746, 23.468], [4.083, 2.041, 23.1], [0.728, 3.596, 18.962], [2.381, 5.232, 15.781], [0.785, 5.771, 18.086], [3.545, 0.282, 15.348], [1.566, 0.46, 17.145], [7.47, 9.64, 17.835], [9.194, 2.381, 14.411], [8.753, 7.185, 19.121], [9.698, 0.156, 17.671], [6.177, 4.055, 13.605], [9.19, 3.88, 14.558], [9.288, 6.468, 14.374], [10.07, 1.642, 16.181], [0.544, 8.54, 18.336], [4.038, 7.136, 15.271], [3.272, 8.919, 17.302], [1.864, 7.268, 16.754], [8.224, 0.716, 13.604], [7.989, 4.794, 14.373], [5.921, 7.998, 14.716], [1.055, 4.44, 15.928], [2.461, 9.903, 19.896]]}, "run_times": ["melt and quench of 2 cells with the learned potential PET-MAD, 64 runs (163 atoms): 2,660 to 5,688 s each on 4 vCPUs (AMD EPYC, Intel Xeon).", "r²SCAN relaxation, 128 runs (163 atoms): 134 to 571 s each on 16 vCPUs (AMD EPYC, Intel Xeon).", "HSE06 single point, 4 runs (163 atoms): 427 to 854 s each on 16 vCPUs (AMD EPYC, Intel Xeon)."]}